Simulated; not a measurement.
{"formula": "TiAsTe", "space_group": "Immm", "property": "phonon spectrum", "method": {"name": "harmonic phonons by finite displacements in r²SCAN", "program": "The DFT code for the forces and phonopy 4.13 for the interpolation, with our own scripts for the force constants and sums", "known_error": "In our tests on crystals that r²SCAN makes metals without moments, the entropy at 298 K was typically 2% from the measured one and at worst 13% too low (13 crystals), the highest optical frequency at Γ, without any longitudinal shift, typically 4% and at worst 14% (14), and the zone's boundary wasn't tested."}, "notes": ["The force constants are from frozen waves at 12 distinct wavevectors, on a superlattice that is at least 12 Å across.", "The electrons are smeared by 0.15 eV, which weakens any anomaly that comes from the Fermi surface.", "The sums over the modes are given whether or not the crystal survives to each temperature, and leave out anharmonicity, thermal expansion and the electrons' part.", "The k-points can move a metal's low modes far: in our tests a denser mesh raised one by half in one metal, and made a large imaginary one real in another.", "An instability that the Fermi surface causes between the calculated wavevectors could be missed, as could a weak one to a uniform strain.", "The Debye temperature is that of a Debye spectrum with the same mean frequency, and can lie far from the usual one, which rests on the sound waves.", "The dispersion's lines are in the reciprocal axes of the conventional cell, and run from Γ up to the wave that doubles the primitive cell. A point with * is interpolated, which is least sure for the lowest branches, and can make a real mode imaginary.", "Wavevectors q are in the reciprocal axes of the conventional cell.", "The values leave out spin–orbit coupling."], "caution": "Some of these results are doubtful; see the notes after them.", "structure": {"cell": {"a": 3.597, "b": 5.266, "c": 12.853}, "sites": [["Ti", "4i", 0, 0, 0.3823], ["As", "4g", 0, 0.2469, 0], ["Te", "4j", 0.5, 0, 0.2107]], "relaxed_in": "r²SCAN", "starting_structure": "a measured one from the Crystallography Open Database"}, "values": {"has_imaginary_modes": false, "highest_frequency_cm-1": 297, "optical_frequencies_at_gamma_cm-1": [112, 118, 119, 124, 141, 145, 160, 162, 202, 214, 224, 233, 266, 268, 294], "frequencies_at_zone_boundary_cm-1": {"q = (0, 0, 1)": [71, 75, 85, 97, 108, 116, 123, 136, 143, 146, 163, 192, 202, 219, 251, 256, 257, 296], "q = (0, 1/2, 1/2)": [86, 90, 93, 110, 125, 126, 129, 132, 140, 163, 176, 209, 224, 232, 235, 259, 270, 293], "q = (1/2, 0, 1/2)": [107, 113, 117, 120, 123, 129, 142, 145, 152, 166, 176, 193, 231, 244, 245, 249, 266, 285], "q = (1/2, 1/2, 0)": [111, 116, 123, 124, 130, 148, 149, 158, 159, 182, 197, 206, 230, 232, 238, 252, 272, 285]}, "dispersion_cm-1": {"(ζ, 0, 0)": {"ζ = 0": [0, 0, 0, 112, 118, 119, 124, 141, 145, 160, 162, 202, 214, 224, 233, 266, 268, 294], "ζ = 1/4*": [46, 80, 97, 111, 131, 133, 138, 146, 147, 148, 163, 210, 234, 243, 243, 246, 260, 293], "ζ = 1/2": [110, 112, 114, 116, 125, 130, 144, 145, 150, 166, 176, 193, 232, 243, 245, 249, 265, 285], "ζ = 3/4*": [77, 77, 80, 87, 128, 131, 143, 146, 151, 153, 164, 211, 233, 245, 247, 247, 257, 292], "ζ = 1": [71, 75, 85, 97, 108, 116, 123, 136, 143, 146, 163, 192, 202, 219, 251, 256, 257, 296]}, "(0, ζ, 0)": {"ζ = 0": [0, 0, 0, 112, 118, 119, 124, 141, 145, 160, 162, 202, 214, 224, 233, 266, 268, 294], "ζ = 1/4*": [46, 52, 89, 108, 120, 121, 137, 137, 145, 147, 172, 209, 220, 229, 235, 264, 267, 293], "ζ = 1/2": [83, 92, 97, 109, 125, 126, 130, 132, 137, 167, 173, 210, 224, 232, 236, 260, 269, 292], "ζ = 3/4*": [82, 91, 97, 104, 111, 119, 136, 138, 139, 152, 160, 202, 212, 226, 244, 257, 262, 293], "ζ = 1": [71, 75, 85, 97, 108, 116, 123, 136, 143, 146, 163, 192, 202, 219, 251, 256, 257, 296]}, "(0, 0, ζ)": {"ζ = 0": [0, 0, 0, 112, 118, 119, 124, 141, 145, 160, 162, 202, 214, 224, 233, 266, 268, 294], "ζ = 1/4*": [21, 24, 32, 113, 116, 116, 125, 142, 145, 159, 161, 200, 212, 224, 235, 265, 267, 296], "ζ = 1/2": [41, 46, 63, 107, 111, 114, 127, 142, 145, 152, 162, 196, 208, 222, 241, 261, 264, 297], "ζ = 3/4*": [59, 65, 90, 95, 103, 116, 129, 141, 143, 145, 163, 193, 203, 220, 247, 258, 261, 297], "ζ = 1": [71, 75, 85, 97, 108, 116, 123, 136, 143, 146, 163, 192, 202, 219, 251, 256, 257, 296]}}, "density_of_states": {"bin_width_cm-1": 20, "percent_of_modes": [0, 0, 1, 2, 5, 12, 16, 16, 8, 2, 6, 10, 13, 4, 6]}, "mean_frequency_cm-1": 175, "mean_frequency_by_element_cm-1": {"Ti": 235, "As": 162, "Te": 127}, "debye_temperature_of_the_mean_frequency_K": 335, "widest_gap_cm-1": 13, "branch_groups": [{"branches": 17, "range_cm-1": [0, 272], "kinetic_energy_percent": {"Te": 35, "As": 35, "Ti": 30}}, {"branches": 1, "range_cm-1": [285, 297], "kinetic_energy_percent": {"Ti": 89}}], "zero_point_energy_meV_per_atom": 32.5, "vibrational_free_energy_meV_per_atom": {"50 K": 32, "100 K": 29, "200 K": 12, "298 K": -16, "600 K": -145, "1000 K": -375}, "vibrational_entropy_J_per_K_mol_atoms": {"50 K": 2.4, "100 K": 9.8, "200 K": 22.8, "298 K": 31.8, "600 K": 48.7, "1000 K": 61.3}, "isochoric_heat_capacity_J_per_K_mol_atoms": {"50 K": 6.1, "100 K": 15.2, "200 K": 21.7, "298 K": 23.4, "600 K": 24.5, "1000 K": 24.8}, "isochoric_specific_heat_at_298_K_J_per_g_K": 0.28, "mean_on_site_force_constant_N_per_m": {"Ti": 163, "As": 126, "Te": 131}, "rms_displacement_along_one_axis_at_298_K_Å": {"Ti": 0.067, "As": 0.074, "Te": 0.07}, "rms_displacement_along_one_axis_at_0_K_Å": {"Ti": 0.041, "As": 0.039, "Te": 0.034}, "rms_displacement_by_axis_at_298_K_Å": {"Ti": {"a": 0.069, "b": 0.069, "c": 0.065}, "As": {"a": 0.074, "b": 0.07, "c": 0.078}, "Te": {"a": 0.073, "b": 0.069, "c": 0.069}}}, "ground_state": {"method": "r²SCAN", "program": "dft", "energy_above_hull_meV_per_atom": 14, "magnetic_order": "none"}, "notes_on_the_results": {"notes": ["The zone's boundary is listed only where a wave doubles the cell. The softest mode there has 86% of its kinetic energy on Te and 13% on Ti, and moves the atoms mostly along b. Te moves furthest.", "It's calculated as a metal, without LO–TO splitting, so if the real crystal has a gap, the top of each band of modes may be too low."]}, "run_times": {"this_property": ["r²SCAN single point (6 atoms, 768 k-points): 63 s on 4 vCPUs (Intel Xeon).", "r²SCAN single point, 58 runs: from 19 s (6 atoms, 768 k-points) to 2.3 min (24 atoms, 192 k-points) on 16 vCPUs, summing to 70 min.", "phonopy, phonon spectrum and thermal properties from given force constants (6 atoms): 2 s on 4 vCPUs (AMD EPYC).", "phonopy, phonon density of states from given force constants (6 atoms): 2 s on 4 vCPUs (AMD EPYC).", "phonopy, phonon dispersion from given force constants (6 atoms): 2 s on 4 vCPUs (AMD EPYC).", "Together these used 19 vCPU-hours."]}}